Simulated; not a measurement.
{"formula": "ZrMo3B2C2", "space_group": "Amm2", "property": "plasma frequency and Fermi velocity", "method": {"name": "r²SCAN", "program": "The DFT code and BoltzTraP2 26.3.1", "known_error": "In our tests on 28 metals, its plasma frequencies missed the measured ones by 13% in the median and were mostly too high, most of all in the magnets Fe and FeSn, at 1.7 and 2.6 times the measured."}, "notes": ["BoltzTraP2 interpolated the bands from 1023 irreducible k-points. The sums over the Fermi surface are at 300 K, without spin–orbit coupling. The plasma frequency is Drude's, unscreened. All electrons are taken to have one mean free path λ, which isn't calculated. Correlations that make electrons heavier are left out."], "values": {"plasma_frequency_eV": 4.37, "rms_fermi_velocity_1e5_m_per_s": 5.04, "resistivity_times_mean_free_path_1e-16_ohm_m2": 13.8, "lowest_plasma_frequency_eV": 2.36, "highest_plasma_frequency_eV": 5.1, "resistivity_times_mean_free_path_along_best_axis_1e-16_ohm_m2": 10.2, "resistivity_times_mean_free_path_along_worst_axis_1e-16_ohm_m2": 38.8}, "structure": {"cell": {"a": 3.154, "b": 3.182, "c": 17.535}, "sites": [["Zr", "2a", 0, 0, 0], ["Mo", "2a", 0, 0, 0.2424], ["Mo", "2b", 0.5, 0, 0.3801], ["Mo", "2b", 0.5, 0, 0.6264], ["B", "2a", 0, 0, 0.8422], ["B", "2b", 0.5, 0, 0.784], ["C", "2a", 0, 0, 0.1273], ["C", "2b", 0.5, 0, 0.5041]], "relaxed_in": "r²SCAN", "starting_structure": "a calculated one from the Materials Project"}, "ground_state": {"method": "r²SCAN", "program": "dft", "energy_above_hull_meV_per_atom": 63, "magnetic_order": "none"}, "notes_on_the_results": {"notes": ["The plasma frequency is 5.10 eV along a, 5.06 along b and 2.36 along c, with a root mean square of 4.37. On their own k-mesh, these sums have 0.32 states per eV and atom at the Fermi level.", "The resistivity times λ is 10.2 × 10⁻¹⁶ Ω m² along a, 10.7 along b and 38.8 along c, with a harmonic mean of 13.8."]}, "run_times": {"this_property": ["r²SCAN single point with band energies (8 atoms, 528 k-points, bands at 160 k-points): 18 s on 4 vCPUs (AMD EPYC).", "r²SCAN single point with band energies, 4 runs (8 atoms, 528 k-points): from 10 s (bands at 396 k-points) to 15 s (bands at 1,023 k-points) on 16 vCPUs (AMD EPYC), summing to 48 s.", "BoltzTraP2, band interpolation and Boltzmann transport, 3 runs (8 atoms, 5 bands): from 6 s (160 irreducible k-points) to 8 s (1,023 irreducible k-points) on 4 vCPUs (Intel Xeon), summing to 20 s.", "Together these used 15 vCPU-minutes."]}}